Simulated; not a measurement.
{"formula": "CsPbI3", "space_group": "Pnma", "property": "relaxed structure and ground state", "method": {"name": "PBE", "program": "dft", "in_general": "The crystal is relaxed with density functional theory in a plane-wave PAW code, using PBE, a GGA functional, with spin. DFT starts from a learned potential's guess (PET-MAD or PET-OMat) where that lies near the starting structure, and from the starting structure too where the guess goes far. A few collinear magnetic orders are tried wherever a moment survives, and the relaxation keeps the starting symmetry unless such an order lowers it. All this is at 0 K, for perfectly ordered crystals, without zero-point energy, spin–orbit coupling, a Hubbard U or long-range dispersion forces.", "caveats": ["Spin–orbit coupling, which is left out, may narrow this gap. In our tests on 186 insulators with lead, pooled over methods from PBE and r²SCAN to hybrids and G₀W₀, it took 0.3 eV off the gap in the median, and up to 1.4.", "Two forms have this group. This is the yellow one, and the black perovskite is calculated apart."]}, "structure": {"cell": {"a": 10.892, "b": 4.89, "c": 18.203}, "sites": [["Cs", "4c", 0.0743, 0.25, 0.1736], ["Pb", "4c", 0.3368, 0.25, 0.9405], ["I", "4c", 0.2079, 0.25, 0.787], ["I", "4c", 0.3359, 0.25, 0.5025], ["I", "4c", 0.4753, 0.25, 0.1087]], "relaxed_in": "PBE", "starting_structure": "a measured one from the Crystallography Open Database", "before_relaxation": {"space_group": "Pnma", "cell": {"a": 10.45, "b": 4.796, "c": 17.76}, "sites": [["Cs", "4c", 0.0843, 0.25, 0.1709], ["Pb", "4c", 0.3397, 0.25, 0.938], ["I", "4c", 0.2009, 0.25, 0.7872], ["I", "4c", 0.3367, 0.25, 0.5016], ["I", "4c", 0.4681, 0.25, 0.1145]]}}, "values": {"volume_Å3_per_atom": 48.47, "density_g_per_cm3": 4.94, "formation_energy_eV_per_atom": -1.052, "band_gap_eV": 2.53, "least_direct_gap_eV": 2.55, "magnetic_order": "none"}, "measured": ["Measured at 295 K: a = 10.450 Å, b = 4.796 Å and c = 17.760 Å (Straus et al., Journal of the American Chemical Society, 2019; COD 4127358). The relaxed volume is 8.9% larger. In the measured cell, the relaxed fractional coordinates put every atom within 0.13 Å of its measured place."], "notes_on_the_results": {"notes": ["Relaxed CsPbI₃: space group Pnma, 20 atoms in the primitive cell, 48.47 Å³ per atom, 4.94 g/cm³", "Neighbours: Cs has 9 I at 3.98 to 4.52 Å. Pb has 6 I at 3.13 to 3.41 Å [PbI₆ octahedron, angles 84 to 96°]. I1 has 1 Pb at 3.13 Å and 4 Cs (2 at 3.98 and 2 at 3.99 Å). I2 has 2 Pb at 3.28 Å (96° apart) and 3 Cs (2 at 4.08 and 1 at 4.13 Å). I3 has 3 Pb (2 at 3.31 and 1 at 3.41 Å) and 2 Cs at 4.11 and 4.52 Å.", "Formation energy: −1.052 eV per atom, from bcc Cs (space group Im-3m), fcc Pb (space group Fm-3m) and solid I₂ (space group Cmce).", "Magnetism: no moments survive from a start with parallel spins.", "Band gap (PBE): 2.53 eV, indirect, from a point near k = (0, 0.2, 0) to the zone-boundary point k = (0.5, 0, 0.5). The least direct gap is 2.55 eV, at a point near k = (0.43, 0, 0). Spin–orbit coupling, which is left out, may narrow this gap. In our tests on 186 insulators with lead, pooled over methods from PBE and r²SCAN to hybrids and G₀W₀, it took 0.3 eV off the gap in the median, and up to 1.4. Here k is in the reciprocal axes of the conventional cell."]}, "run_times": {"this_calculation": ["PBE single point (20 atoms, 12 k-points, spin-polarised): 41 s on 4 vCPUs (AMD EPYC).", "PBE relaxation (20 atoms, 12 k-points, 7 steps): 55 s on 4 vCPUs (AMD EPYC).", "PBE relaxation (20 atoms, 42 k-points, 2 steps): 64 s on 16 vCPUs (Intel Xeon).", "PBE single point with band energies, 2 runs (20 atoms, 12 k-points): 13 s (bands at 24 k-points) and 24 s (bands at 41 k-points) on 16 vCPUs (AMD EPYC).", "PBE single point with band energies (20 atoms, 12 k-points, bands at 14 k-points): 30 s on 4 vCPUs (AMD EPYC).", "Together these used 35 vCPU-minutes."]}}